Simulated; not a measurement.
{"formula": "La6GeTe5", "space_group": "C2/m", "property": "plasma frequency and Fermi velocity", "method": {"name": "r²SCAN+rVV10", "program": "The DFT code and BoltzTraP2 26.3.1", "known_error": "In our tests on 28 metals, its plasma frequencies missed the measured ones by 13% in the median and were mostly too high, most of all in the magnets Fe and FeSn, at 1.7 and 2.6 times the measured."}, "notes": ["BoltzTraP2 interpolated the bands from 3274 irreducible k-points. The sums over the Fermi surface are at 300 K, without spin–orbit coupling. The plasma frequency is Drude's, unscreened. All electrons are taken to have one mean free path λ, which isn't calculated. Correlations that make electrons heavier are left out."], "structure": {"cell": {"a": 7.882, "b": 13.653, "c": 7.883, "beta": 109.39}, "sites": [["La", "4i", 0.2342, 0, 0.7591], ["La", "8j", 0.236, 0.1576, 0.2365], ["Ge", "2a", 0, 0, 0], ["Te", "2d", 0, 0.5, 0.5], ["Te", "4g", 0, 0.3344, 0], ["Te", "4h", 0, 0.1729, 0.5]], "relaxed_in": "r²SCAN+rVV10", "starting_structure": "a calculated one from the Alexandria database"}, "values": {"plasma_frequency_eV": 3.56, "rms_fermi_velocity_1e5_m_per_s": 5.63, "resistivity_times_mean_free_path_1e-16_ohm_m2": 22.6, "lowest_plasma_frequency_eV": 3.45, "highest_plasma_frequency_eV": 3.65, "resistivity_times_mean_free_path_along_best_axis_1e-16_ohm_m2": 21.4, "resistivity_times_mean_free_path_along_worst_axis_1e-16_ohm_m2": 24.3}, "ground_state": {"method": "r²SCAN+rVV10", "program": "dft", "energy_above_hull_meV_per_atom": 0, "magnetic_order": "none"}, "notes_on_the_results": {"notes": ["The plasma frequency is 3.65 eV along b, 3.58 normal to the bc plane and 3.45 along c, with a root mean square of 3.56. On their own k-mesh, these sums have 0.51 states per eV and atom at the Fermi level.", "The resistivity times λ is 21.4 × 10⁻¹⁶ Ω m² along b, 22.5 at 12° from the normal to the bc plane and 24.3 at 12° from c, with a harmonic mean of 22.6."]}, "run_times": {"this_property": ["r²SCAN+rVV10 single point with band energies, 11 runs (12 atoms, 5×5×5 k-mesh): from 22 s (bands at 165 k-points) to 95 s (bands at 1,091 k-points) on 16 vCPUs (AMD EPYC), summing to 9.9 min.", "BoltzTraP2, band interpolation and Boltzmann transport, 4 runs (12 atoms, 6 bands): from 3 s (64 irreducible k-points) to 9 s (1,233 irreducible k-points) on 4 vCPUs (AMD EPYC), summing to 20 s.", "BoltzTraP2, band interpolation and Boltzmann transport (12 atoms, 6 bands, 3,274 irreducible k-points): 33 s on 32 vCPUs (AMD EPYC).", "Together these used 3.0 vCPU-hours."]}}